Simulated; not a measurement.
{"formula": "C16H16BFeP", "space_group": "P-1", "property": "effective masses", "method": {"name": "r²SCAN+rVV10 without spin–orbit coupling or phonons, as the bare bands' conductivity masses, averaged over each edge's carriers at 300 K", "program": "The DFT code and BoltzTraP2 26.3.1"}, "notes": ["A carrier's mass is the harmonic mean over directions.", "The distance to the next band is the least at one k-point, among the states within 0.1 eV of the edge.", "A density-of-states mass gives the effective density of states at 300 K, and can lie under the conductivity mass where a band isn't parabolic.", "Values are capped at 50 mₑ. A heavier mass is only rough, and the interpolation's noise can make it far too light.", "Coordinates of k are in the reciprocal axes of the conventional cell.", "The remaining notes are on the crystal's structure and ground state.", "In a crystal of molecules, the gap in r²SCAN+rVV10 was typically 35 to 45% narrower than by G₀W₀ in our tests."], "caution": "Some of these results are doubtful; see the notes after them.", "values": {"electron_mass_mₑ": 17, "electron_masses_by_direction_mₑ": {"at 10° from [11−1]": 10, "at 12° from [111]": 20, "at 3° from [1−10]": 30}, "electron_density_of_states_mass_mₑ": 11, "effective_density_of_conduction_states_at_300_K_per_cm3": 8.8e+20, "conduction_bottom_at": "near k = (0.37, 0.26, 0.04)", "distance_to_the_next_conduction_band_eV": 0.01, "hole_mass_mₑ": "over 50", "hole_masses_by_direction_mₑ": {"at 7° from [1−10]": 24, "at 6° from [110]": "over 50", "at 4° from the normal to the ab plane": "over 50"}, "hole_density_of_states_mass_mₑ": 15, "effective_density_of_valence_states_at_300_K_per_cm3": 1.5e+21, "valence_top_at": "zone-boundary point k = (0, 0.5, 0)", "distance_to_the_next_valence_band_eV": 0.01}, "structure": {"cell": {"a": 7.289, "b": 8.89, "c": 11.731, "alpha": 73.05, "beta": 83.58, "gamma": 67.27}, "sites": [["Fe", "2i", 0.1051, 0.2173, 0.1634], ["B", "2i", 0.2642, 0.723, 0.1636], ["C", "2i", 0.0597, 0.1454, 0.3392], ["C", "2i", 0.0612, 0.0227, 0.2803], ["C", "2i", 0.097, 0.6974, 0.7107], ["C", "2i", 0.0993, 0.8901, 0.8061], ["C", "2i", 0.1944, 0.7195, 0.8002], ["C", "2i", 0.2023, 0.3154, 0.9957], ["C", "2i", 0.1988, 0.2944, 0.576], ["C", "2i", 0.24, 0.1398, 0.0201], ["C", "2i", 0.2597, 0.3553, 0.461], ["C", "2i", 0.2977, 0.3387, 0.0854], ["C", "2i", 0.3344, 0.2204, 0.6695], ["C", "2i", 0.3602, 0.0502, 0.1268], ["C", "2i", 0.3945, 0.1772, 0.1664], ["C", "2i", 0.4066, 0.7362, 0.4685], ["C", "2i", 0.4566, 0.3403, 0.4388], ["C", "2i", 0.4674, 0.7955, 0.3527], ["P", "2i", 0.2944, 0.8823, 0.2311], ["H", "2i", 0.046, 0.3039, 0.5937], ["H", "2i", 0.1143, 0.4144, 0.9226], ["H", "2i", 0.1375, 0.5817, 0.6843], ["H", "2i", 0.1336, 0.9426, 0.8693], ["H", "2i", 0.1648, 0.1221, 0.4063], ["H", "2i", 0.1612, 0.8034, 0.0757], ["H", "2i", 0.155, 0.4143, 0.3876], ["H", "2i", 0.1794, 0.0831, 0.972], ["H", "2i", 0.1846, 0.644, 0.2405], ["H", "2i", 0.2525, 0.7496, 0.4861], ["H", "2i", 0.296, 0.4581, 0.0918], ["H", "2i", 0.2865, 0.1743, 0.7593], ["H", "2i", 0.3189, 0.6236, 0.8542], ["H", "2i", 0.4316, 0.6378, 0.1404], ["H", "2i", 0.4738, 0.1536, 0.2462], ["H", "2i", 0.498, 0.6104, 0.6509]], "relaxed_in": "r²SCAN+rVV10", "starting_structure": "a measured one from the Crystallography Open Database"}, "ground_state": {"method": "r²SCAN+rVV10", "program": "dft", "energy_above_hull_meV_per_atom": 235, "magnetic_order": "none"}, "notes_on_the_results": {"notes": ["Holes, whose edge lies at the zone-boundary point k = (0, 0.5, 0): 23.5 mₑ at 7° from [1−10], 97 at 6° from [110] and 440 at 4° from the normal to the ab plane, with a harmonic mean of 54. Their density-of-states mass, with all bands and valleys, is 15.5 mₑ. At the edge's own wavevector, the next band lies 0.05 eV lower. Among the states within 0.1 eV of the edge, that vertical distance falls to about 0.01 eV.", "HSE06 puts the conduction bottom at zone-boundary point k = (0.5, 0.5, 0), so the electrons' masses may differ from these.", "HSE06 puts the valence top at zone-boundary point k = (0.5, 0, −0.5), so the holes' masses may differ from these."], "on_the_method": {"known_error": "We have no test on crystals of molecules or on bands as narrow as its electrons' and holes', whose masses depend strongly on the functional, and whose real carriers often hop as small polarons."}}, "run_times": {"this_property": ["r²SCAN+rVV10 single point with band energies, 6 runs (70 atoms, 18 k-points): from 18 s (bands at 1 k-point) to 2.5 min (bands at 320 k-points) on 16 vCPUs (Intel Xeon), summing to 7.5 min.", "BoltzTraP2, band interpolation and Boltzmann transport (70 atoms, 13 bands, 341 irreducible k-points): 3 s on 4 vCPUs (AMD EPYC).", "Together these used 2.0 vCPU-hours."]}}